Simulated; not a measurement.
{"formula": "TlAg3Br6Cl2", "space_group": "C2/m", "property": "relaxed structure and formation energy", "method": {"name": "r²SCAN+rVV10", "program": "dft"}, "notes": ["A learned potential took the relaxation's first steps, and DFT finished it. No distortion of lower symmetry was looked for, except any that an order of spins or orbitals brings, so the crystal may be unstable against one.", "The values with spin–orbit coupling rest on a further run, with no atom moved. All the others leave it out.", "The hull is built from a list of measured and predicted phases of these elements, in the same method. Most of those were relaxed by a learned potential and then loosely by DFT, which in a few left the potential's cell as it was.", "In our tests the cohesive energies of 22 transition metals missed by 0.4 eV per atom on average, and a compound carries its elements' errors in proportion.", "Without spin–orbit coupling, which lowers free atoms of Tl, Pb, Bi and Po, the cohesive energy is too high.", "The states at the Fermi level are averaged over about 0.1 eV.", "A label such as Ag1 counts that element's sites, in the structure's order.", "The formation energy is relative to hcp Tl, fcc Ag, solid Br₂ and Cl₂ molecules.", "Our list of phases has no other structure of this formula, so none was compared."], "caution": "Some of these results are doubtful; see the notes after them.", "structure": {"cell": {"a": 13.386, "b": 7.858, "c": 6.163, "beta": 96.08}, "sites": [["Tl", "2a", 0, 0, 0], ["Ag", "2d", 0, 0.5, 0.5], ["Ag", "4e", 0.25, 0.25, 0], ["Br", "4i", 0.1583, 0, 0.748], ["Br", "8j", 0.0984, 0.253, 0.2534], ["Cl", "4i", 0.3456, 0, 0.2571]], "relaxed_in": "r²SCAN+rVV10", "before_relaxation": {"source": "a calculated one from the Alexandria database", "space_group": "C2/m", "cell": {"a": 13.717, "b": 8.077, "c": 6.306, "beta": 95.71}, "sites": [["Tl", "2a", 0, 0, 0], ["Ag", "2d", 0, 0.5, 0.5], ["Ag", "4e", 0.25, 0.25, 0], ["Br", "4i", 0.1642, 0, 0.7618], ["Br", "8j", 0.0978, 0.2481, 0.2495], ["Cl", "4i", 0.3493, 0, 0.2643]]}}, "values": {"formation_energy_eV_per_atom": -0.47, "energy_above_hull_meV_per_atom": 35, "cohesive_energy_eV_per_atom": 2.42, "band_gap_eV": 0.0, "states_at_fermi_level_per_eV_per_atom": 0.73, "unenhanced_sommerfeld_coefficient_mJ_per_K2_per_mol_of_atoms": 1.72, "density_g_per_cm3": 5.56, "volume_Å3_per_atom": 26.86, "magnetic_order": "none", "formation_energy_with_spin_orbit_eV_per_atom": -0.464, "band_gap_with_spin_orbit_eV": 0.0, "states_at_fermi_level_with_spin_orbit_per_eV_per_atom": 0.73, "dimensions_of_bonding": 3, "is_polar": false, "nearest_neighbours_Å": {"Ag–Cl": 2.42, "Ag–Br": 2.69, "Tl–Br": 2.76}, "neighbours": {"Tl": "6 Br (2 at 2.76 and 4 at 2.77 Å) [TlBr₆ octahedron]", "Ag1": "2 Cl at 2.42 Å (180° apart) and 4 Br at 2.87 Å [AgCl₂Br₄ octahedron, angles 85 to 95°]", "Ag2": "4 Br (2 at 2.69 and 2 at 2.72 Å) and 2 Cl at 2.75 Å [AgBr₄Cl₂ octahedron]", "Br1": "2 Ag at 2.72 Å and 1 Tl at 2.76 Å", "Br2": "2 Ag at 2.69 and 2.87 Å and 1 Tl at 2.77 Å", "Cl": "3 Ag (1 at 2.42 and 2 at 2.75 Å)"}, "shortest_distances_of_other_pairs_Å": {"Tl–Ag": 3.88, "Ag–Ag": 3.93}, "lowest_mixture_of_other_formulas": [{"formula": "Ag3Br4", "space_group": "C2/m", "share_of_atoms": 0.583, "formation_energy_eV_per_atom": -0.397, "structure_is_by_analogy": true}, {"formula": "TlCl3", "space_group": "C2/m", "share_of_atoms": 0.222, "formation_energy_eV_per_atom": -0.939, "structure_is_from": "the Materials Project"}, {"formula": "TlBr3", "space_group": "C2/m", "share_of_atoms": 0.111, "formation_energy_eV_per_atom": -0.577, "structure_is_by_analogy": true}, {"formula": "Br2", "share_of_atoms": 0.083}], "energy_above_that_mixture_meV_per_atom": 35}, "notes_on_the_results": {"notes": ["Through its 6 Br, Tl shares edges with 4 Ag, and corners with 4 Ag. Through its 4 Br and 2 Cl, Ag1 shares corners with 4 Tl and 8 Ag (Ag–Cl/Br–Ag 132 to 137°). Through its 4 Br and 2 Cl, Ag2 shares edges with 2 Tl and 2 Ag, and corners with 4 Ag (Ag–Cl/Br–Ag 132 to 137°).", "Weak moments appear on a coarse mesh of k-points, but not on the finest.", "By the formula's charges, there are holes on its Ag or its anions, which r²SCAN+rVV10 may spread too far. So the real crystal may have moments or a gap, as most other salts with such holes do in our calculations."], "on_the_method": {"known_error": "On compounds with a large volume per atom in our tests, it missed measured formation enthalpies by 0.06 eV per atom and volumes by 1.7% on average. Its competing phases and elements may have used any of our builds. Put on one zero, their energies agreed within 0.13 meV per atom in nine of ten, but about one magnetic run in fifty ended in another state."}}, "run_times": {"relaxation_and_ground_state": ["The learned potential PET-MAD, first guess at the structure, which DFT may not use (12 atoms): 15 s on 4 vCPUs (AMD EPYC).", "r²SCAN+rVV10 single point, 2 runs (12 atoms): 17 s (60 k-points, light settings) and 26 s (30 k-points, spin-polarised) on 4 vCPUs (Intel Xeon).", "r²SCAN+rVV10 single point, 17 runs (spin-polarised): from 6 s (12 atoms, 60 k-points, light settings) to 53 s (12 atoms, 288 k-points) on 16 vCPUs (Intel Xeon), summing to 5.6 min.", "r²SCAN+rVV10 relaxation (12 atoms, 120 k-points, spin-polarised, 7 steps): 30 s on 16 vCPUs (Intel Xeon).", "r²SCAN+rVV10 single point with band energies (12 atoms, 150 k-points, bands at 205 k-points): 36 s on 16 vCPUs (Intel Xeon).", "r²SCAN+rVV10 single point with density of states (12 atoms, 60 k-points, 480-point k-mesh for the density of states): 9 s on 16 vCPUs (Intel Xeon).", "r²SCAN+rVV10+SOC single point with density of states (12 atoms, 60 k-points, 480-point k-mesh for the density of states): 60 s on 16 vCPUs (Intel Xeon).", "Together these used 2.1 vCPU-hours."]}}